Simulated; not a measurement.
{"formula": "Cs3Mn4P12O36", "space_group": "Cm", "property": "a calculation that gave no result", "of": {"calculation": "magnetocrystalline anisotropy", "settings": {"functional": "r2SCAN", "self-consistent": false}}, "method": {"name": "magnetocrystalline anisotropy, for the crystal as relaxed in r²SCAN+U (U = 1.7 eV on Mn)", "program": "dft"}, "notes": ["The remaining notes are on the crystal's structure and ground state.", "In our tests on oxides of divalent Mn or Ni, the gap in r²SCAN with a U was mostly too narrow, by up to 1.8 eV.", "r²SCAN+U can choose the wrong magnetic order, or give one to a crystal that really has none.", "With a U, an order of the d orbitals can distort a crystal far more than it really does."], "caution": "The crystal's structure or ground state is in some doubt; see the notes after the results.", "structure": {"cell": {"a": 16.317, "b": 10.042, "c": 12.505, "beta": 127.51}, "sites": [["Cs", "2a", 0, 0, 0], ["Cs", "4b", 0.004, 0.2151, 0.4985], ["Mn", "2a", 0.212, 0, 0.9118], ["Mn", "2a", 0.2487, 0, 0.4261], ["Mn", "2a", 0.7496, 0, 0.5739], ["Mn", "2a", 0.7986, 0, 0.0918], ["P", "2a", 0.245, 0, 0.6843], ["P", "2a", 0.3335, 0, 0.2203], ["P", "2a", 0.668, 0, 0.7673], ["P", "2a", 0.7715, 0, 0.3344], ["P", "4b", 0.1036, 0.2923, 0.8709], ["P", "4b", 0.13, 0.2937, 0.3002], ["P", "4b", 0.3769, 0.2098, 0.7021], ["P", "4b", 0.4064, 0.2019, 0.1261], ["O", "2a", 0.1784, 0, 0.5343], ["O", "2a", 0.1841, 0, 0.7394], ["O", "2a", 0.2313, 0, 0.0794], ["O", "2a", 0.3303, 0, 0.3358], ["O", "2a", 0.6521, 0, 0.6369], ["O", "2a", 0.7732, 0, 0.8977], ["O", "2a", 0.8288, 0, 0.483], ["O", "2a", 0.8362, 0, 0.2872], ["O", "4b", 0.0167, 0.3417, 0.1698], ["O", "4b", 0.1019, 0.1476, 0.8398], ["O", "4b", 0.103, 0.3745, 0.7596], ["O", "4b", 0.1437, 0.1496, 0.2873], ["O", "4b", 0.1473, 0.3442, 0.4246], ["O", "4b", 0.1825, 0.3443, 0.008], ["O", "4b", 0.1964, 0.3746, 0.2668], ["O", "4b", 0.318, 0.1252, 0.7465], ["O", "4b", 0.3265, 0.1442, 0.9903], ["O", "4b", 0.3544, 0.1543, 0.5761], ["O", "4b", 0.3583, 0.3521, 0.7125], ["O", "4b", 0.4, 0.1247, 0.2353], ["O", "4b", 0.41, 0.3461, 0.1535], ["O", "4b", 0.4926, 0.1712, 0.8299]], "relaxed_in": "r²SCAN+U (U = 1.7 eV on Mn)", "starting_structure": "a measured one from the Crystallography Open Database"}, "ground_state": {"method": "r²SCAN+U", "program": "dft", "energy_above_hull_meV_per_atom": 0, "magnetic_order": "ferrimagnetic", "kind_of_order_is_decided_in_this_method": false}, "notes_on_the_results": {"notes": ["The anisotropy is not settled, since the spins' response to spin–orbit coupling comes out unstable. An unstable response may be the method's fault, or the calculated collinear order may be no minimum.", "The remaining notes are on the crystal's structure and ground state.", "The crystal's relaxation began in space group C2/m with 55 atoms in the primitive cell, and didn't keep that symmetry.", "The magnetic order is undecided, since the runs disagree on how the lowest states rank.", "Against the structure on which the magnetic orders were first compared, the lowest one's relaxation shifts atoms by up to 0.18 Å."]}, "run_times": {"this_calculation": ["r²SCAN single point with force-theorem magnetic anisotropy, stopped by an error, 3 runs (55 atoms, 3×3×3 k-mesh, spin-polarised): 9.3 to 14 min each on 16 vCPUs (AMD EPYC), summing to 34 min."]}}